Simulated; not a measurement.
{"material": "amorphous Ga₀.₈Nb₀.₂O₁.₇ on GaN", "family": "amorphous insulators on GaN and silicon carbide", "design": {"channel": "GaN", "host": "Ga", "guest": "Nb", "share": 0.2, "nitrogen": 0}, "what": "one periodic stack of amorphous Ga₀.₈Nb₀.₂O₁.₇ and GaN(0001), with two interfaces", "formula": "Ga157Nb9H18N120O87", "method": "Quenched from the melt with the learned potential PET-MAD, and partly relaxed in r²SCAN with the channel's inner planes held. The barriers use this stack's line-up, HSE06 edges for the channel, and dielectric-dependent PBE0 edges for the vibrating glass. The channel is two mirrored halves, whose backs are capped with hydrogen and face each other across a gap.", "check_against_measurements": {"summary": "Barriers for holes were compared with 18 photoemission values from three groups, mostly of simple oxides on GaN. A change of insulator within one group's values was 0.63 eV off, against 1.03 eV for predicting no change, but among the metal oxides alone it was hardly better than predicting no change. Barriers for electrons failed the same check (1.6 eV off, no better than no change), and oxynitrides, the interface's own dipole and the other properties are unchecked.", "properties": {"barrier for holes": {"bar": "missed, with an error in a change of 0.63 eV, where 0.5 was allowed and predicting no change gives 1.03", "least_change_taken_as_resolved": "0.65 eV"}}, "failed": {"barrier for electrons": "an error in a change of 1.63 eV, against a bar of 0.50 and 1.60 for predicting no change"}}, "known_limit": "Against 12 measured cases on GaN and SiC, ten of this method's conduction edges were within about 0.8 eV, as often high as low. MgO's was about 3 eV too low, and that of an oxide of Al and Ti 1.5 eV too high. So a change in the barrier for electrons between insulators was no better than predicting none.", "caveats": ["By our own rule, a cell is partly crystallised if its cations' strongest Bragg peak is over half a perfect crystal's. Glassy ones have 0.15 to 0.4 of it, and some lie between.", "The hybrid's gaps of these glasses can miss those of real films by about 2 eV either way. Silica's is 9.9 eV against a measured 8.9 (Afanas'ev and Stesmans, 2000), and MgO's barriers on GaN are 2.3 eV for holes and 0.1 for electrons, against a measured 1.2 and 2.8 (Supardan and colleagues, 2019)."], "against_photoemission": "This very pair wasn't compared. In the check's Ga₂O₃ on GaN, the insulator's conduction edge over the channel's valence edge is 0.38 eV below one group's measured value, and the barrier for holes is within 0.1 eV of one group's measured value. This design may miss by another amount.", "quench_ps": 14.1, "partly_crystallised": false, "strongest_bragg_peak_of_the_cations": 0.157, "barriers_ev": {"electrons": 1.023, "holes": 1.229}, "r2scan_gap_at_one_k_point_ev": 2.021, "largest_force_left_ev_angstrom": 0.091, "structure_from_learned_potential": {"lattice_angstrom": [[9.567, 5.524, 0.0], [-9.567, 5.524, 0.0], [0.0, 0.0, 46.835]], "sites_fractional": [["Ga", 0.9951, 0.499, 0.6007], ["Ga", 0.1599, 0.8288, 0.5998], ["Ga", 0.0019, 0.0016, 0.6013], ["Ga", 0.1636, 0.3327, 0.5996], ["Ga", 0.3345, 0.6683, 0.6013], ["Ga", 0.3317, 0.173, 0.5972], ["Ga", 0.4988, 0.5028, 0.5984], ["Ga", 0.6634, 0.8353, 0.6005], ["Ga", 0.4934, 0.0032, 0.5963], ["Ga", 0.6644, 0.3359, 0.5968], ["Ga", 0.829, 0.6664, 0.5972], ["Ga", 0.8249, 0.1645, 0.5979], ["N", 0.1658, 0.6642, 0.587], ["N", 0.3233, 0.9992, 0.5852], ["N", 0.162, 0.167, 0.5849], ["N", 0.3297, 0.5006, 0.586], ["N", 0.4971, 0.835, 0.5856], ["N", 0.4989, 0.338, 0.5837], ["N", 0.6637, 0.6712, 0.5851], ["N", 0.8333, 0.9997, 0.5868], ["N", 0.6627, 0.168, 0.5835], ["N", 0.8341, 0.502, 0.5841], ["N", 0.9968, 0.8352, 0.5856], ["N", 0.9959, 0.3328, 0.5866], ["Ga", 0.1669, 0.6659, 0.5446], ["Ga", 0.3313, 0.9996, 0.5435], ["Ga", 0.1654, 0.1664, 0.5437], ["Ga", 0.3328, 0.5001, 0.5442], ["Ga", 0.4997, 0.8328, 0.5439], ["Ga", 0.5002, 0.3342, 0.5429], ["Ga", 0.6663, 0.6675, 0.5436], ["Ga", 0.8337, 0.9993, 0.5444], ["Ga", 0.6665, 0.167, 0.5427], ["Ga", 0.8341, 0.5003, 0.5432], ["Ga", 0.0001, 0.8343, 0.544], ["Ga", 0.9998, 0.3338, 0.5443], ["N", 0.0, 0.5, 0.53], ["N", 0.1667, 0.8333, 0.53], ["N", 0.0, 0.0, 0.53], ["N", 0.1667, 0.3333, 0.53], ["N", 0.3333, 0.6667, 0.53], ["N", 0.3333, 0.1667, 0.53], ["N", 0.5, 0.5, 0.53], ["N", 0.6667, 0.8333, 0.53], ["N", 0.5, 0.0, 0.53], ["N", 0.6667, 0.3333, 0.53], ["N", 0.8333, 0.6667, 0.53], ["N", 0.8333, 0.1667, 0.53], ["Ga", 0.0, 0.5, 0.4882], ["Ga", 0.1667, 0.8333, 0.4882], ["Ga", 0.0, 0.0, 0.4882], ["Ga", 0.1667, 0.3333, 0.4882], ["Ga", 0.3333, 0.6667, 0.4882], ["Ga", 0.3333, 0.1667, 0.4882], ["Ga", 0.5, 0.5, 0.4882], ["Ga", 0.6667, 0.8333, 0.4882], ["Ga", 0.5, 0.0, 0.4882], ["Ga", 0.6667, 0.3333, 0.4882], ["Ga", 0.8333, 0.6667, 0.4882], ["Ga", 0.8333, 0.1667, 0.4882], ["N", 0.1667, 0.6667, 0.4745], ["N", 0.3333, 1.0, 0.4745], ["N", 0.1667, 0.1667, 0.4745], ["N", 0.3333, 0.5, 0.4745], ["N", 0.5, 0.8333, 0.4745], ["N", 0.5, 0.3333, 0.4745], ["N", 0.6667, 0.6667, 0.4745], ["N", 0.8333, 1.0, 0.4745], ["N", 0.6667, 0.1667, 0.4745], ["N", 0.8333, 0.5, 0.4745], ["N", 0.0, 0.8333, 0.4745], ["N", 1.0, 0.3333, 0.4745], ["Ga", 0.1667, 0.6667, 0.4327], ["Ga", 0.3333, 1.0, 0.4327], ["Ga", 0.1667, 0.1667, 0.4327], ["Ga", 0.3333, 0.5, 0.4327], ["Ga", 0.5, 0.8333, 0.4327], ["Ga", 0.5, 0.3333, 0.4327], ["Ga", 0.6667, 0.6667, 0.4327], ["Ga", 0.8333, 1.0, 0.4327], ["Ga", 0.6667, 0.1667, 0.4327], ["Ga", 0.8333, 0.5, 0.4327], ["Ga", 0.0, 0.8333, 0.4327], ["Ga", 1.0, 0.3333, 0.4327], ["N", 0.0, 0.5, 0.419], ["N", 0.1667, 0.8333, 0.419], ["N", 0.0, 0.0, 0.419], ["N", 0.1667, 0.3333, 0.419], ["N", 0.3333, 0.6667, 0.419], ["N", 0.3333, 0.1667, 0.419], ["N", 0.5, 0.5, 0.419], ["N", 0.6667, 0.8333, 0.419], ["N", 0.5, 0.0, 0.419], ["N", 0.6667, 0.3333, 0.419], ["N", 0.8333, 0.6667, 0.419], ["N", 0.8333, 0.1667, 0.419], ["Ga", 0.0, 0.5, 0.3773], ["Ga", 0.1667, 0.8333, 0.3773], ["Ga", 0.0, 0.0, 0.3773], ["Ga", 0.1667, 0.3333, 0.3773], ["Ga", 0.3333, 0.6667, 0.3773], ["Ga", 0.3333, 0.1667, 0.3773], ["Ga", 0.5, 0.5, 0.3773], ["Ga", 0.6667, 0.8333, 0.3773], ["Ga", 0.5, 0.0, 0.3773], ["Ga", 0.6667, 0.3333, 0.3773], ["Ga", 0.8333, 0.6667, 0.3773], ["Ga", 0.8333, 0.1667, 0.3773], ["N", 0.1667, 0.6667, 0.3636], ["N", 0.3333, 1.0, 0.3636], ["N", 0.1667, 0.1667, 0.3636], ["N", 0.3333, 0.5, 0.3636], ["N", 0.5, 0.8333, 0.3636], ["N", 0.5, 0.3333, 0.3636], ["N", 0.6667, 0.6667, 0.3636], ["N", 0.8333, 1.0, 0.3636], ["N", 0.6667, 0.1667, 0.3636], ["N", 0.8333, 0.5, 0.3636], ["N", 0.0, 0.8333, 0.3636], ["N", 1.0, 0.3333, 0.3636], ["H", 0.3333, 1.0, 0.3418], ["H", 0.1667, 0.1667, 0.3418], ["H", 0.3333, 0.5, 0.3418], ["H", 0.5, 0.8333, 0.3418], ["H", 0.6667, 0.6667, 0.3418], ["H", 0.6667, 0.1667, 0.3418], ["H", 0.8333, 0.5, 0.3418], ["H", 0.0, 0.8333, 0.3418], ["H", 1.0, 0.3333, 0.3418], ["Ga", 0.9995, 0.4956, 0.0014], ["Ga", 0.1646, 0.8313, 0.0004], ["Ga", 0.0011, 0.0019, 0.9992], ["Ga", 0.1709, 0.3331, 0.0006], ["Ga", 0.3356, 0.6675, 0.0002], ["Ga", 0.3366, 0.1669, 0.0011], ["Ga", 0.5004, 0.5013, 0.0001], ["Ga", 0.6719, 0.8344, 0.0019], ["Ga", 0.499, 0.0005, 0.0008], ["Ga", 0.6675, 0.3328, 0.999], ["Ga", 0.8337, 0.6658, 0.0007], ["Ga", 0.8331, 0.163, 0.0006], ["N", 0.167, 0.6651, 0.0135], ["N", 0.3303, 0.9972, 0.0144], ["N", 0.1693, 0.1665, 0.014], ["N", 0.3344, 0.502, 0.0138], ["N", 0.5022, 0.8343, 0.0133], ["N", 0.5014, 0.3356, 0.0136], ["N", 0.6676, 0.6646, 0.0142], ["N", 0.8368, 0.0001, 0.015], ["N", 0.667, 0.1656, 0.0137], ["N", 0.8339, 0.4992, 0.0135], ["N", 0.9999, 0.8335, 0.0132], ["N", 0.0018, 0.3295, 0.0136], ["Ga", 0.1669, 0.6666, 0.0554], ["Ga", 0.3327, 0.9996, 0.0558], ["Ga", 0.1669, 0.1664, 0.0554], ["Ga", 0.3337, 0.5003, 0.0555], ["Ga", 0.5003, 0.8336, 0.0554], ["Ga", 0.5005, 0.3339, 0.0553], ["Ga", 0.6668, 0.6661, 0.0557], ["Ga", 0.8345, 0.0004, 0.0559], ["Ga", 0.6669, 0.1667, 0.0553], ["Ga", 0.8329, 0.4996, 0.0553], ["Ga", 0.0, 0.8338, 0.0552], ["Ga", 0.0003, 0.3323, 0.0555], ["N", 0.0, 0.5, 0.0691], ["N", 0.1667, 0.8333, 0.0691], ["N", 0.0, 0.0, 0.0691], ["N", 0.1667, 0.3333, 0.0691], ["N", 0.3333, 0.6667, 0.0691], ["N", 0.3333, 0.1667, 0.0691], ["N", 0.5, 0.5, 0.0691], ["N", 0.6667, 0.8333, 0.0691], ["N", 0.5, 0.0, 0.0691], ["N", 0.6667, 0.3333, 0.0691], ["N", 0.8333, 0.6667, 0.0691], ["N", 0.8333, 0.1667, 0.0691], ["Ga", 0.0, 0.5, 0.1109], ["Ga", 0.1667, 0.8333, 0.1109], ["Ga", 0.0, 0.0, 0.1109], ["Ga", 0.1667, 0.3333, 0.1109], ["Ga", 0.3333, 0.6667, 0.1109], ["Ga", 0.3333, 0.1667, 0.1109], ["Ga", 0.5, 0.5, 0.1109], ["Ga", 0.6667, 0.8333, 0.1109], ["Ga", 0.5, 0.0, 0.1109], ["Ga", 0.6667, 0.3333, 0.1109], ["Ga", 0.8333, 0.6667, 0.1109], ["Ga", 0.8333, 0.1667, 0.1109], ["N", 0.1667, 0.6667, 0.1246], ["N", 0.3333, 1.0, 0.1246], ["N", 0.1667, 0.1667, 0.1246], ["N", 0.3333, 0.5, 0.1246], ["N", 0.5, 0.8333, 0.1246], ["N", 0.5, 0.3333, 0.1246], ["N", 0.6667, 0.6667, 0.1246], ["N", 0.8333, 1.0, 0.1246], ["N", 0.6667, 0.1667, 0.1246], ["N", 0.8333, 0.5, 0.1246], ["N", 0.0, 0.8333, 0.1246], ["N", 1.0, 0.3333, 0.1246], ["Ga", 0.1667, 0.6667, 0.1664], ["Ga", 0.3333, 1.0, 0.1664], ["Ga", 0.1667, 0.1667, 0.1664], ["Ga", 0.3333, 0.5, 0.1664], ["Ga", 0.5, 0.8333, 0.1664], ["Ga", 0.5, 0.3333, 0.1664], ["Ga", 0.6667, 0.6667, 0.1664], ["Ga", 0.8333, 1.0, 0.1664], ["Ga", 0.6667, 0.1667, 0.1664], ["Ga", 0.8333, 0.5, 0.1664], ["Ga", 0.0, 0.8333, 0.1664], ["Ga", 1.0, 0.3333, 0.1664], ["N", 0.0, 0.5, 0.18], ["N", 0.1667, 0.8333, 0.18], ["N", 0.0, 0.0, 0.18], ["N", 0.1667, 0.3333, 0.18], ["N", 0.3333, 0.6667, 0.18], ["N", 0.3333, 0.1667, 0.18], ["N", 0.5, 0.5, 0.18], ["N", 0.6667, 0.8333, 0.18], ["N", 0.5, 0.0, 0.18], ["N", 0.6667, 0.3333, 0.18], ["N", 0.8333, 0.6667, 0.18], ["N", 0.8333, 0.1667, 0.18], ["Ga", 0.0, 0.5, 0.2218], ["Ga", 0.1667, 0.8333, 0.2218], ["Ga", 0.0, 0.0, 0.2218], ["Ga", 0.1667, 0.3333, 0.2218], ["Ga", 0.3333, 0.6667, 0.2218], ["Ga", 0.3333, 0.1667, 0.2218], ["Ga", 0.5, 0.5, 0.2218], ["Ga", 0.6667, 0.8333, 0.2218], ["Ga", 0.5, 0.0, 0.2218], ["Ga", 0.6667, 0.3333, 0.2218], ["Ga", 0.8333, 0.6667, 0.2218], ["Ga", 0.8333, 0.1667, 0.2218], ["N", 0.1667, 0.6667, 0.2355], ["N", 0.3333, 1.0, 0.2355], ["N", 0.1667, 0.1667, 0.2355], ["N", 0.3333, 0.5, 0.2355], ["N", 0.5, 0.8333, 0.2355], ["N", 0.5, 0.3333, 0.2355], ["N", 0.6667, 0.6667, 0.2355], ["N", 0.8333, 1.0, 0.2355], ["N", 0.6667, 0.1667, 0.2355], ["N", 0.8333, 0.5, 0.2355], ["N", 0.0, 0.8333, 0.2355], ["N", 1.0, 0.3333, 0.2355], ["H", 0.3333, 1.0, 0.2573], ["H", 0.1667, 0.1667, 0.2573], ["H", 0.3333, 0.5, 0.2573], ["H", 0.5, 0.8333, 0.2573], ["H", 0.6667, 0.6667, 0.2573], ["H", 0.6667, 0.1667, 0.2573], ["H", 0.8333, 0.5, 0.2573], ["H", 0.0, 0.8333, 0.2573], ["H", 1.0, 0.3333, 0.2573], ["Ga", 0.7381, 0.1825, 0.7604], ["Ga", 0.4234, 0.9383, 0.7886], ["Ga", 0.2573, 0.5277, 0.8811], ["O", 0.2149, 0.339, 0.9614], ["O", 0.2841, 0.7932, 0.8126], ["O", 0.523, 0.8829, 0.6823], ["O", 0.4307, 0.8269, 0.7578], ["O", 0.3176, 0.0341, 0.7956], ["O", 0.9272, 0.2383, 0.7453], ["O", 0.8119, 0.5822, 0.8258], ["O", 0.9132, 0.6083, 0.763], ["O", 0.5796, 0.2547, 0.8301], ["O", 0.832, 0.9993, 0.8404], ["Ga", 0.3364, 0.5107, 0.9416], ["Ga", 0.6282, 0.0118, 0.6545], ["Ga", 0.1029, 0.7485, 0.8223], ["Ga", 0.0476, 0.4017, 0.8356], ["O", 0.4006, 0.522, 0.9039], ["O", 0.6694, 0.664, 0.6825], ["O", 0.6624, 0.7828, 0.9132], ["Nb", 0.7565, 0.3945, 0.8215], ["O", 0.9296, 0.2549, 0.6815], ["Ga", 0.5957, 0.6156, 0.7262], ["O", 0.8474, 0.2736, 0.837], ["Ga", 0.4913, 0.9861, 0.8937], ["O", 0.5044, 0.5394, 0.9608], ["O", 0.7432, 0.7492, 0.8595], ["O", 0.119, 0.7973, 0.6385], ["Ga", 0.3401, 0.6288, 0.7658], ["O", 0.1665, 0.5775, 0.7553], ["O", 0.981, 0.845, 0.9102], ["O", 0.342, 0.1669, 0.9609], ["O", 0.3803, 0.6046, 0.8045], ["O", 0.5695, 0.1177, 0.7809], ["Ga", 0.6961, 0.2549, 0.8846], ["Ga", 0.8443, 0.8162, 0.6978], ["Nb", 0.5017, 0.6947, 0.6676], ["O", 0.794, 0.1538, 0.6372], ["O", 0.6151, 0.987, 0.9213], ["O", 0.3512, 0.2081, 0.6357], ["O", 0.0636, 0.7555, 0.8595], ["Ga", 0.1351, 0.9414, 0.6631], ["O", 0.9705, 0.5956, 0.9141], ["O", 0.7066, 0.8345, 0.9634], ["O", 0.6258, 0.0793, 0.866], ["O", 0.4876, 0.0211, 0.635], ["Ga", 0.6411, 0.3378, 0.7037], ["O", 0.8326, 0.6715, 0.9603], ["O", 0.3029, 0.0314, 0.6793], ["O", 0.7827, 0.7599, 0.7357], ["O", 0.8843, 0.0008, 0.6922], ["Ga", 0.0125, 0.2095, 0.7762], ["Ga", 0.3534, 0.3494, 0.7592], ["O", 0.5238, 0.5322, 0.8437], ["O", 0.0708, 0.9223, 0.7477], ["O", 0.805, 0.1029, 0.7906], ["O", 0.9867, 0.7916, 0.6838], ["O", 0.4337, 0.5343, 0.7527], ["O", 0.968, 0.4893, 0.6406], ["O", 0.6172, 0.4632, 0.7295], ["O", 0.8229, 0.1251, 0.9621], ["O", 0.3503, 0.3094, 0.7999], ["Ga", 0.0215, 0.4972, 0.7788], ["O", 0.8966, 0.0514, 0.9032], ["O", 0.813, 0.6461, 0.6362], ["O", 0.0254, 0.5509, 0.818], ["O", 0.779, 0.4277, 0.8674], ["O", 0.1655, 0.2208, 0.7545], ["O", 0.1651, 0.3133, 0.639], ["Ga", 0.3263, 0.8252, 0.9441], ["Ga", 0.6573, 0.4993, 0.6556], ["Nb", 0.1835, 0.0592, 0.7722], ["O", 0.062, 0.4888, 0.8735], ["O", 0.8305, 0.361, 0.7846], ["Ga", 0.4607, 0.1484, 0.6587], ["O", 0.337, 0.6722, 0.9597], ["Nb", 0.7297, 0.0689, 0.8274], ["O", 0.4096, 0.6965, 0.8668], ["O", 0.63, 0.4142, 0.7888], ["O", 0.6466, 0.8482, 0.6401], ["O", 0.5256, 0.1683, 0.9059], ["O", 0.6534, 0.3167, 0.9609], ["O", 0.6336, 0.1849, 0.6791], ["O", 0.8353, 0.2787, 0.9107], ["O", 0.7889, 0.7888, 0.7979], ["O", 0.0291, 0.0163, 0.6417], ["O", 0.5474, 0.9112, 0.8174], ["Ga", 0.9933, 0.7417, 0.9383], ["O", 0.7216, 0.3072, 0.7347], ["O", 0.1536, 0.8004, 0.9599], ["Ga", 0.7412, 0.4561, 0.7567], ["Nb", 0.9865, 0.4371, 0.9241], ["O", 0.5093, 0.517, 0.638], ["Ga", 0.6928, 0.6498, 0.8246], ["Ga", 0.8136, 0.3221, 0.6589], ["O", 0.3676, 0.6704, 0.6405], ["Ga", 0.9425, 0.929, 0.8208], ["O", 0.0814, 0.3679, 0.7979], ["Ga", 0.9078, 0.7709, 0.7668], ["Ga", 0.957, 0.5844, 0.8724], ["Ga", 0.955, 0.6428, 0.6572], ["Ga", 0.0109, 0.1538, 0.6641], ["O", 0.379, 0.1977, 0.7548], ["O", 0.0622, 0.003, 0.8523], ["O", 0.6604, 0.34, 0.6355], ["O", 0.1699, 0.4708, 0.9191], ["Ga", 0.5316, 0.8805, 0.7232], ["O", 0.7958, 0.4754, 0.6803], ["O", 0.0398, 0.0744, 0.795], ["Nb", 0.0321, 0.0064, 0.8903], ["O", 0.6616, 0.5544, 0.908], ["O", 0.0453, 0.8495, 0.8004], ["Nb", 0.5952, 0.6399, 0.8845], ["Nb", 0.7659, 0.9868, 0.9344], ["Ga", 0.3546, 0.4408, 0.8235], ["Ga", 0.5039, 0.173, 0.9448], ["O", 0.3719, 0.5031, 0.6821], ["O", 0.1895, 0.1478, 0.9079], ["Ga", 0.4799, 0.2252, 0.7924], ["O", 0.5099, 0.7113, 0.7127], ["O", 0.2131, 0.4037, 0.8498], ["Ga", 0.1848, 0.167, 0.9467], ["O", 0.9842, 0.4603, 0.9625], ["O", 0.0215, 0.0222, 0.9604], ["O", 0.4572, 0.9937, 0.962], ["O", 0.6882, 0.0405, 0.7309], ["O", 0.1774, 0.2101, 0.6872], ["Ga", 0.8619, 0.1355, 0.7126], ["Nb", 0.3205, 0.3317, 0.6649], ["Ga", 0.4014, 0.741, 0.8302], ["O", 0.5007, 0.3363, 0.6793], ["O", 0.3251, 0.8526, 0.9065], ["Ga", 0.6729, 0.6604, 0.9427]]}, "structure_after_r2scan": {"lattice_angstrom": [[9.567, 5.524, 0.0], [-9.567, 5.524, 0.0], [0.0, 0.0, 46.835]], "sites_fractional": [["Ga", 0.9968, 0.4993, 0.6005], ["Ga", 0.1617, 0.8293, 0.5997], ["Ga", 0.004, 0.002, 0.6012], ["Ga", 0.1659, 0.3332, 0.5995], ["Ga", 0.3366, 0.6686, 0.6012], ["Ga", 0.3337, 0.1735, 0.5973], ["Ga", 0.5005, 0.503, 0.5983], ["Ga", 0.6654, 0.836, 0.6004], ["Ga", 0.4952, 0.0038, 0.5964], ["Ga", 0.666, 0.3359, 0.5967], ["Ga", 0.8309, 0.6667, 0.5972], ["Ga", 0.8269, 0.1653, 0.5978], ["N", 0.1676, 0.6647, 0.587], ["N", 0.3251, 0.9998, 0.5853], ["N", 0.1641, 0.1675, 0.585], ["N", 0.3317, 0.501, 0.586], ["N", 0.4989, 0.8358, 0.5856], ["N", 0.5007, 0.3384, 0.5837], ["N", 0.6655, 0.6716, 0.5852], ["N", 0.8353, 0.0005, 0.5868], ["N", 0.6643, 0.1684, 0.5834], ["N", 0.8356, 0.5022, 0.5841], ["N", 0.9985, 0.8355, 0.5856], ["N", 0.9981, 0.3333, 0.5866], ["Ga", 0.1671, 0.6661, 0.5446], ["Ga", 0.3315, 0.9997, 0.5436], ["Ga", 0.1657, 0.1665, 0.5437], ["Ga", 0.333, 0.5002, 0.5442], ["Ga", 0.4998, 0.8329, 0.544], ["Ga", 0.5003, 0.3344, 0.5429], ["Ga", 0.6665, 0.6676, 0.5437], ["Ga", 0.8339, 0.9994, 0.5445], ["Ga", 0.6666, 0.1672, 0.5427], ["Ga", 0.8342, 0.5003, 0.5432], ["Ga", 0.0001, 0.8344, 0.544], ["Ga", 0.0001, 0.3339, 0.5443], ["N", 0.0, 0.5, 0.53], ["N", 0.1667, 0.8333, 0.53], ["N", 0.0, 0.0, 0.53], ["N", 0.1667, 0.3333, 0.53], ["N", 0.3333, 0.6667, 0.53], ["N", 0.3333, 0.1667, 0.53], ["N", 0.5, 0.5, 0.53], ["N", 0.6667, 0.8333, 0.53], ["N", 0.5, 0.0, 0.53], ["N", 0.6667, 0.3333, 0.53], ["N", 0.8333, 0.6667, 0.53], ["N", 0.8333, 0.1667, 0.53], ["Ga", 0.0, 0.5, 0.4882], ["Ga", 0.1667, 0.8333, 0.4882], ["Ga", 0.0, 0.0, 0.4882], ["Ga", 0.1667, 0.3333, 0.4882], ["Ga", 0.3333, 0.6667, 0.4882], ["Ga", 0.3333, 0.1667, 0.4882], ["Ga", 0.5, 0.5, 0.4882], ["Ga", 0.6667, 0.8333, 0.4882], ["Ga", 0.5, 0.0, 0.4882], ["Ga", 0.6667, 0.3333, 0.4882], ["Ga", 0.8333, 0.6667, 0.4882], ["Ga", 0.8333, 0.1667, 0.4882], ["N", 0.1667, 0.6667, 0.4745], ["N", 0.3333, 1.0, 0.4745], ["N", 0.1667, 0.1667, 0.4745], ["N", 0.3333, 0.5, 0.4745], ["N", 0.5, 0.8333, 0.4745], ["N", 0.5, 0.3333, 0.4745], ["N", 0.6667, 0.6667, 0.4745], ["N", 0.8333, 1.0, 0.4745], ["N", 0.6667, 0.1667, 0.4745], ["N", 0.8333, 0.5, 0.4745], ["N", 0.0, 0.8333, 0.4745], ["N", 1.0, 0.3333, 0.4745], ["Ga", 0.1667, 0.6667, 0.4327], ["Ga", 0.3333, 1.0, 0.4327], ["Ga", 0.1667, 0.1667, 0.4327], ["Ga", 0.3333, 0.5, 0.4327], ["Ga", 0.5, 0.8333, 0.4327], ["Ga", 0.5, 0.3333, 0.4327], ["Ga", 0.6667, 0.6667, 0.4327], ["Ga", 0.8333, 1.0, 0.4327], ["Ga", 0.6667, 0.1667, 0.4327], ["Ga", 0.8333, 0.5, 0.4327], ["Ga", 0.0, 0.8333, 0.4327], ["Ga", 1.0, 0.3333, 0.4327], ["N", 0.0, 0.5, 0.419], ["N", 0.1667, 0.8333, 0.419], ["N", 0.0, 0.0, 0.419], ["N", 0.1667, 0.3333, 0.419], ["N", 0.3333, 0.6667, 0.419], ["N", 0.3333, 0.1667, 0.419], ["N", 0.5, 0.5, 0.419], ["N", 0.6667, 0.8333, 0.419], ["N", 0.5, 0.0, 0.419], ["N", 0.6667, 0.3333, 0.419], ["N", 0.8333, 0.6667, 0.419], ["N", 0.8333, 0.1667, 0.419], ["Ga", 0.0, 0.5, 0.3773], ["Ga", 0.1667, 0.8333, 0.3773], ["Ga", 0.0, 0.0, 0.3773], ["Ga", 0.1667, 0.3333, 0.3773], ["Ga", 0.3333, 0.6667, 0.3773], ["Ga", 0.3333, 0.1667, 0.3773], ["Ga", 0.5, 0.5, 0.3773], ["Ga", 0.6667, 0.8333, 0.3773], ["Ga", 0.5, 0.0, 0.3773], ["Ga", 0.6667, 0.3333, 0.3773], ["Ga", 0.8333, 0.6667, 0.3773], ["Ga", 0.8333, 0.1667, 0.3773], ["N", 0.1667, 0.6667, 0.3636], ["N", 0.3333, 1.0, 0.3636], ["N", 0.1667, 0.1667, 0.3636], ["N", 0.3333, 0.5, 0.3636], ["N", 0.5, 0.8333, 0.3636], ["N", 0.5, 0.3333, 0.3636], ["N", 0.6667, 0.6667, 0.3636], ["N", 0.8333, 1.0, 0.3636], ["N", 0.6667, 0.1667, 0.3636], ["N", 0.8333, 0.5, 0.3636], ["N", 0.0, 0.8333, 0.3636], ["N", 1.0, 0.3333, 0.3636], ["H", 0.3333, 1.0, 0.3418], ["H", 0.1667, 0.1667, 0.3418], ["H", 0.3333, 0.5, 0.3418], ["H", 0.5, 0.8333, 0.3418], ["H", 0.6667, 0.6667, 0.3418], ["H", 0.6667, 0.1667, 0.3418], ["H", 0.8333, 0.5, 0.3418], ["H", 0.0, 0.8333, 0.3418], ["H", 1.0, 0.3333, 0.3418], ["Ga", 0.0003, 0.4946, 0.9997], ["Ga", 0.1648, 0.8303, 0.0009], ["Ga", 0.0018, 0.0029, 0.9991], ["Ga", 0.1718, 0.3335, 0.9999], ["Ga", 0.3358, 0.6668, 0.0008], ["Ga", 0.3367, 0.1654, 0.0007], ["Ga", 0.4996, 0.4996, 0.0001], ["Ga", 0.6717, 0.8333, 0.0023], ["Ga", 0.5002, 0.9999, 0.0011], ["Ga", 0.6668, 0.3311, 0.9986], ["Ga", 0.8355, 0.6657, 0.0012], ["Ga", 0.831, 0.1604, 0.9996], ["N", 0.1663, 0.6631, 0.0136], ["N", 0.3311, 0.9967, 0.0144], ["N", 0.1707, 0.1674, 0.0138], ["N", 0.3347, 0.5011, 0.014], ["N", 0.5028, 0.8336, 0.0138], ["N", 0.5012, 0.3344, 0.0136], ["N", 0.668, 0.663, 0.0143], ["N", 0.8371, 0.9997, 0.0149], ["N", 0.6675, 0.1653, 0.0138], ["N", 0.835, 0.4976, 0.013], ["N", 0.0008, 0.8344, 0.0134], ["N", 0.001, 0.328, 0.0127], ["Ga", 0.1664, 0.6659, 0.0554], ["Ga", 0.3329, 0.9998, 0.0558], ["Ga", 0.1671, 0.1667, 0.0553], ["Ga", 0.3335, 0.4999, 0.0556], ["Ga", 0.5004, 0.8337, 0.0556], ["Ga", 0.5004, 0.3337, 0.0552], ["Ga", 0.6667, 0.6657, 0.0558], ["Ga", 0.8345, 0.0006, 0.0558], ["Ga", 0.6671, 0.1668, 0.0553], ["Ga", 0.8332, 0.4991, 0.055], ["Ga", 0.0002, 0.8342, 0.0553], ["Ga", 0.0001, 0.3322, 0.0549], ["N", 0.0, 0.5, 0.0691], ["N", 0.1667, 0.8333, 0.0691], ["N", 0.0, 0.0, 0.0691], ["N", 0.1667, 0.3333, 0.0691], ["N", 0.3333, 0.6667, 0.0691], ["N", 0.3333, 0.1667, 0.0691], ["N", 0.5, 0.5, 0.0691], ["N", 0.6667, 0.8333, 0.0691], ["N", 0.5, 0.0, 0.0691], ["N", 0.6667, 0.3333, 0.0691], ["N", 0.8333, 0.6667, 0.0691], ["N", 0.8333, 0.1667, 0.0691], ["Ga", 0.0, 0.5, 0.1109], ["Ga", 0.1667, 0.8333, 0.1109], ["Ga", 0.0, 0.0, 0.1109], ["Ga", 0.1667, 0.3333, 0.1109], ["Ga", 0.3333, 0.6667, 0.1109], ["Ga", 0.3333, 0.1667, 0.1109], ["Ga", 0.5, 0.5, 0.1109], ["Ga", 0.6667, 0.8333, 0.1109], ["Ga", 0.5, 0.0, 0.1109], ["Ga", 0.6667, 0.3333, 0.1109], ["Ga", 0.8333, 0.6667, 0.1109], ["Ga", 0.8333, 0.1667, 0.1109], ["N", 0.1667, 0.6667, 0.1246], ["N", 0.3333, 1.0, 0.1246], ["N", 0.1667, 0.1667, 0.1246], ["N", 0.3333, 0.5, 0.1246], ["N", 0.5, 0.8333, 0.1246], ["N", 0.5, 0.3333, 0.1246], ["N", 0.6667, 0.6667, 0.1246], ["N", 0.8333, 1.0, 0.1246], ["N", 0.6667, 0.1667, 0.1246], ["N", 0.8333, 0.5, 0.1246], ["N", 0.0, 0.8333, 0.1246], ["N", 1.0, 0.3333, 0.1246], ["Ga", 0.1667, 0.6667, 0.1664], ["Ga", 0.3333, 1.0, 0.1664], ["Ga", 0.1667, 0.1667, 0.1664], ["Ga", 0.3333, 0.5, 0.1664], ["Ga", 0.5, 0.8333, 0.1664], ["Ga", 0.5, 0.3333, 0.1664], ["Ga", 0.6667, 0.6667, 0.1664], ["Ga", 0.8333, 1.0, 0.1664], ["Ga", 0.6667, 0.1667, 0.1664], ["Ga", 0.8333, 0.5, 0.1664], ["Ga", 0.0, 0.8333, 0.1664], ["Ga", 1.0, 0.3333, 0.1664], ["N", 0.0, 0.5, 0.18], ["N", 0.1667, 0.8333, 0.18], ["N", 0.0, 0.0, 0.18], ["N", 0.1667, 0.3333, 0.18], ["N", 0.3333, 0.6667, 0.18], ["N", 0.3333, 0.1667, 0.18], ["N", 0.5, 0.5, 0.18], ["N", 0.6667, 0.8333, 0.18], ["N", 0.5, 0.0, 0.18], ["N", 0.6667, 0.3333, 0.18], ["N", 0.8333, 0.6667, 0.18], ["N", 0.8333, 0.1667, 0.18], ["Ga", 0.0, 0.5, 0.2218], ["Ga", 0.1667, 0.8333, 0.2218], ["Ga", 0.0, 0.0, 0.2218], ["Ga", 0.1667, 0.3333, 0.2218], ["Ga", 0.3333, 0.6667, 0.2218], ["Ga", 0.3333, 0.1667, 0.2218], ["Ga", 0.5, 0.5, 0.2218], ["Ga", 0.6667, 0.8333, 0.2218], ["Ga", 0.5, 0.0, 0.2218], ["Ga", 0.6667, 0.3333, 0.2218], ["Ga", 0.8333, 0.6667, 0.2218], ["Ga", 0.8333, 0.1667, 0.2218], ["N", 0.1667, 0.6667, 0.2355], ["N", 0.3333, 1.0, 0.2355], ["N", 0.1667, 0.1667, 0.2355], ["N", 0.3333, 0.5, 0.2355], ["N", 0.5, 0.8333, 0.2355], ["N", 0.5, 0.3333, 0.2355], ["N", 0.6667, 0.6667, 0.2355], ["N", 0.8333, 1.0, 0.2355], ["N", 0.6667, 0.1667, 0.2355], ["N", 0.8333, 0.5, 0.2355], ["N", 0.0, 0.8333, 0.2355], ["N", 1.0, 0.3333, 0.2355], ["H", 0.3333, 1.0, 0.2573], ["H", 0.1667, 0.1667, 0.2573], ["H", 0.3333, 0.5, 0.2573], ["H", 0.5, 0.8333, 0.2573], ["H", 0.6667, 0.6667, 0.2573], ["H", 0.6667, 0.1667, 0.2573], ["H", 0.8333, 0.5, 0.2573], ["H", 0.0, 0.8333, 0.2573], ["H", 1.0, 0.3333, 0.2573], ["Ga", 0.7375, 0.1826, 0.759], ["Ga", 0.4189, 0.9444, 0.7856], ["Ga", 0.2697, 0.5707, 0.8819], ["O", 0.2187, 0.3445, 0.9607], ["O", 0.2738, 0.7929, 0.8081], ["O", 0.5239, 0.8848, 0.6816], ["O", 0.4276, 0.8291, 0.7558], ["O", 0.3176, 0.0425, 0.7955], ["O", 0.9283, 0.2389, 0.7457], ["O", 0.8121, 0.574, 0.8261], ["O", 0.9181, 0.6115, 0.7639], ["O", 0.587, 0.2316, 0.8264], ["O", 0.8092, 0.9771, 0.8397], ["Ga", 0.341, 0.5195, 0.9409], ["Ga", 0.6324, 0.0166, 0.6547], ["Ga", 0.0989, 0.7494, 0.8219], ["Ga", 0.0524, 0.4096, 0.8372], ["O", 0.4232, 0.5707, 0.9032], ["O", 0.6743, 0.6657, 0.6823], ["O", 0.7024, 0.7777, 0.914], ["Nb", 0.7593, 0.3865, 0.8215], ["O", 0.9351, 0.2544, 0.6815], ["Ga", 0.5989, 0.6178, 0.7263], ["O", 0.8544, 0.2721, 0.8383], ["Ga", 0.4773, 0.946, 0.8905], ["O", 0.5034, 0.5349, 0.9607], ["O", 0.767, 0.7344, 0.8616], ["O", 0.1233, 0.7992, 0.6384], ["Ga", 0.3442, 0.6358, 0.7651], ["O", 0.1666, 0.5685, 0.7551], ["O", 0.0065, 0.8593, 0.9113], ["O", 0.3392, 0.1609, 0.9605], ["O", 0.3905, 0.6208, 0.8042], ["O", 0.5576, 0.1181, 0.7735], ["Ga", 0.6886, 0.2409, 0.8857], ["Ga", 0.8489, 0.8168, 0.6979], ["Nb", 0.5062, 0.6983, 0.6674], ["O", 0.7966, 0.1574, 0.637], ["O", 0.6003, 0.9478, 0.9188], ["O", 0.3554, 0.2106, 0.6357], ["O", 0.0588, 0.7551, 0.859], ["Ga", 0.1412, 0.9426, 0.6632], ["O", 0.9567, 0.592, 0.9136], ["O", 0.701, 0.8269, 0.9639], ["O", 0.6232, 0.0682, 0.8663], ["O", 0.4928, 0.0262, 0.6349], ["Ga", 0.6489, 0.3441, 0.7038], ["O", 0.8386, 0.6711, 0.9609], ["O", 0.3096, 0.0337, 0.679], ["O", 0.7868, 0.7612, 0.7358], ["O", 0.8925, 0.0023, 0.6927], ["Ga", 0.0072, 0.2119, 0.7779], ["Ga", 0.3469, 0.3563, 0.7612], ["O", 0.5285, 0.5475, 0.8452], ["O", 0.0723, 0.9251, 0.7481], ["O", 0.7985, 0.107, 0.791], ["O", 0.9919, 0.7936, 0.6838], ["O", 0.4357, 0.5396, 0.7526], ["O", 0.9715, 0.4901, 0.6403], ["O", 0.6235, 0.4678, 0.7298], ["O", 0.8038, 0.1132, 0.9615], ["O", 0.3548, 0.3254, 0.8013], ["Ga", 0.0262, 0.4993, 0.7795], ["O", 0.8957, 0.0487, 0.9039], ["O", 0.8181, 0.6469, 0.6361], ["O", 0.0275, 0.5522, 0.8186], ["O", 0.7672, 0.4145, 0.8674], ["O", 0.1606, 0.2238, 0.7563], ["O", 0.1714, 0.3163, 0.639], ["Ga", 0.3271, 0.8245, 0.9455], ["Ga", 0.6622, 0.5021, 0.6555], ["Nb", 0.1786, 0.0626, 0.7729], ["O", 0.0559, 0.497, 0.8751], ["O", 0.8347, 0.3619, 0.7849], ["Ga", 0.4675, 0.1542, 0.6587], ["O", 0.3406, 0.6736, 0.9607], ["Nb", 0.7248, 0.0689, 0.8281], ["O", 0.3993, 0.7502, 0.8663], ["O", 0.6325, 0.4141, 0.7895], ["O", 0.6505, 0.8504, 0.6401], ["O", 0.5206, 0.146, 0.9061], ["O", 0.6478, 0.3116, 0.9606], ["O", 0.6401, 0.1881, 0.6793], ["O", 0.8392, 0.2777, 0.9101], ["O", 0.7862, 0.7835, 0.7981], ["O", 0.0344, 0.0183, 0.6416], ["O", 0.5402, 0.9269, 0.8147], ["Ga", 0.9983, 0.7412, 0.9382], ["O", 0.7336, 0.3173, 0.7344], ["O", 0.1542, 0.7989, 0.961], ["Ga", 0.7455, 0.4604, 0.7573], ["Nb", 0.9903, 0.4414, 0.9216], ["O", 0.5133, 0.5185, 0.6379], ["Ga", 0.699, 0.6489, 0.8254], ["Ga", 0.8196, 0.3242, 0.659], ["O", 0.3707, 0.6719, 0.6405], ["Ga", 0.9371, 0.928, 0.8215], ["O", 0.0852, 0.3697, 0.7998], ["Ga", 0.9094, 0.7728, 0.767], ["Ga", 0.942, 0.5846, 0.8717], ["Ga", 0.9604, 0.6444, 0.6573], ["Ga", 0.0176, 0.1544, 0.6645], ["O", 0.3737, 0.2067, 0.7553], ["O", 0.057, 0.0118, 0.8528], ["O", 0.663, 0.3416, 0.6355], ["O", 0.181, 0.4839, 0.9178], ["Ga", 0.5335, 0.8845, 0.7221], ["O", 0.8018, 0.4786, 0.6801], ["O", 0.0322, 0.074, 0.7958], ["Nb", 0.0377, 0.0138, 0.8912], ["O", 0.6537, 0.5261, 0.9104], ["O", 0.0438, 0.8549, 0.8009], ["Nb", 0.6154, 0.6291, 0.8863], ["Nb", 0.7598, 0.9749, 0.9342], ["Ga", 0.3601, 0.4587, 0.8241], ["Ga", 0.5016, 0.1649, 0.9442], ["O", 0.3784, 0.5071, 0.6821], ["O", 0.1936, 0.1645, 0.9075], ["Ga", 0.4823, 0.2272, 0.79], ["O", 0.5175, 0.7166, 0.7123], ["O", 0.2305, 0.4446, 0.8511], ["Ga", 0.1871, 0.1713, 0.9464], ["O", 0.9923, 0.4643, 0.9606], ["O", 0.0208, 0.0306, 0.9604], ["O", 0.4618, 0.9911, 0.9623], ["O", 0.6931, 0.0418, 0.7298], ["O", 0.1834, 0.2132, 0.6873], ["Ga", 0.8694, 0.1366, 0.7129], ["Nb", 0.3256, 0.3351, 0.6649], ["Ga", 0.3972, 0.7569, 0.8278], ["O", 0.5065, 0.3391, 0.6793], ["O", 0.3106, 0.8402, 0.9083], ["Ga", 0.6768, 0.6533, 0.9444]]}, "definitions": "The barrier for holes is the channel's valence edge less the insulator's, and that for electrons is the insulator's conduction edge less the channel's. By our own rule, the glass's valence edge passes over one filled level for every 20 anions, which in oxides usually puts it 0.2 to 0.7 eV under the highest, and with nitrogen can put it further. Its conduction edge passes over up to as many empty levels that are spread over fewer than ten atoms.", "run_times": ["r²SCAN and HSE06 on the channel's crystal (4 atoms): 11 s on 16 vCPUs (Intel Xeon).", "melt, quench and vibrations of the glass with PET-MAD, 6 runs (119 atoms): 2,538 to 2,994 s each on 4 vCPUs (AMD EPYC).", "r²SCAN relaxation of the glass in the DFT code, 6 runs (119 atoms): 226 to 784 s each on 16 vCPUs (AMD EPYC).", "levels of the glass in the DFT code, once with HSE06 and twice with dielectric-dependent PBE0, 6 runs (119 atoms): 378 to 863 s each on 16 vCPUs (AMD EPYC, Intel Xeon).", "melt and quench of the insulator on the channel with PET-MAD, 10 runs (301 atoms): 961 to 3,075 s each on 16 vCPUs (AMD EPYC, Intel Xeon).", "r²SCAN relaxation of the stack in the DFT code, 10 runs (391 atoms): 433 to 1,343 s each on 16 vCPUs (AMD EPYC, Intel Xeon)."]}